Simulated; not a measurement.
{"material": "amorphous SiO₂/largely crystalline HfO₂ with an oxide layer of 50% Dy and 50% Zr, at 3.6×10¹⁴ cations/cm²", "family": "thinner and thicker dipole layers between amorphous silica and largely crystalline hafnia", "design": {"dopant": "Dy", "codopant": "Zr", "share": 50, "cations": 4}, "added_cations_1e14_per_cm2": {"Dy": 1.81, "Zr": 1.81}, "method": "Learned potentials made this structure. NEP89 quenched the two films, and PET-MAD relaxed them, and then, with every mass set to 25 u, melted the middle of the stack at 5000 K, held it at 3200 K for 4.5 ps, cooled it to 1400 K in 9 ps and then to 100 K, and relaxed it. r²SCAN in our DFT code at 500 eV (PAW, Γ point, dipole correction) then relaxed it for up to 12 steps, towards 0.12 eV/Å. Atoms tagged 0 stayed where the potentials put them, and those tagged 2 moved as one body. The undoped stacks' and crystalline oxides' values were calculated beforehand in our DFT code, with the same PAW files. A threshold shift is the vacuum step of a blank, which is the same stack with a layer of HfO₂, less this stack's. The learned potential is poor for open 4f shells, so it melted Y in place of Dy, and only the DFT relaxation tells the two apart. There Dy is trivalent, with its 4f electrons held in the core, so their levels are left out of the gap. The blank's layer has as many cations as this one. What HSE06 adds to the blank is taken from a blank with eight. No cell was tested for whether bonds still join the silica to the hafnia.", "check_against_measurements": "At this dose the method failed its check. With La, Al and Y, mean shifts from the blank were 0.165 V off, where predicting no shift gives 0.166, though the three came out in the measured order. From the stack with no layer, which wasn't the check's zero, they were 0.05 V off. The measured values were interpolated or scaled from other doses, and the other elements and quantities are unchecked at this one. Measured with Dy alone, in other stacks: about −0.25 V from a 1 nm cap, of which an unknown share reached the interface (Van Elshocht et al., Journal of Vacuum Science and Technology B 27, 209, 2009). No measured shift was compared for Zr.", "limits": "There is no silicon channel, gate metal or fixed charge, and the layer was put at the interface by hand. The potentials have no explicit long-range electrostatics. PET-MAD's energies favour large dipoles more than r²SCAN's do, so it probably exaggerates differences between layers. The slab's free faces can set its gap. The melt's height is fixed by an assumed volume for each oxide, which the added thickness mostly repeats.", "note": "This is one small glass. Its step scatters from glass to glass by 0.6 to 1.2 V, depending on the layer, so only the mean of many is a prediction. A state's shares are as our DFT code divides it among the atoms, and another division would give other shares.", "caution": "Some of these results are doubtful; see the notes after them.", "zero_of_the_shifts": "The blank only adds HfO₂ to HfO₂, which should shift nothing, yet its vacuum step lies 0.21 ± 0.05 V from that of the stack with no layer, for an unknown cause. So the zero of these shifts is unsure by about that much, and those from the blank were mostly more negative than the measured ones. This layer's mean shift is negative from the blank and positive from the stack with no layer, so the calculation doesn't show which way it moves a threshold.", "threshold_shift_of_all_cells_V": {"mean": -0.064, "standard_error": 0.065, "cells": 128, "mean_from_the_stack_with_no_layer": 0.15}, "r2SCAN": {"vacuum_step_hafnia_less_silica_eV": -1.54, "slab_gap_eV": 3.981, "highest_filled_state_shares": {"O": 0.94, "Si": 0.0, "Hf": 0.05, "Dy": 0.0, "Zr": 0.0}, "lowest_empty_state_shares": {"O": 0.43, "Si": 0.0, "Hf": 0.56, "Dy": 0.0, "Zr": 0.0}, "threshold_shift_V": -0.247, "largest_force_left_eV_per_angstrom": 0.115, "dopants": {"Dy": {"effective_coordination_number": 5.65, "oxygen_bond_angstrom": 2.289, "share_of_its_oxygens_on_Si": 0.46, "share_of_its_oxygens_on_Hf": 0.92}, "Zr": {"effective_coordination_number": 4.25, "oxygen_bond_angstrom": 2.013, "share_of_its_oxygens_on_Si": 0.67, "share_of_its_oxygens_on_Hf": 0.56}}, "Si_O_Si_bridges": 40, "oxygens_on_one_Si": 16, "O_O_bonds": 0}, "structure_from_the_learned_potentials": {"cell_angstrom": [10.5, 10.5, 28.0], "elements": "O O O O O Si Si O Si Si Si Si O O O O O O Si O O O Si O Si Si O Si Si O O O O O O Si O O O O Si O O O O Si Si Si O O O Si Si Si O O O O O O O Si O O O Si O O Si Si O O Hf O O O Hf Hf O O O O Hf O O Hf O O Hf O Hf O O O Hf O O O O O Hf Hf O O O O O O O Hf O O O O O O O Hf Hf Hf Hf O O O O O Hf O O Hf Hf O O Hf Hf O O Hf Hf O Hf Hf O O Dy O O O O O Zr Dy O Zr O", "tags": "00011101110100101100001110110011101000110001010010101100001001111000111112211211212111211122221112222112222221121112112221112222221211211211122111111111111", "positions_angstrom": [[0.65, 7.372, 8.72], [7.923, 1.244, 8.949], [8.606, 9.774, 5.936], [2.542, 2.704, 12.982], [3.113, 9.919, 10.681], [7.83, 6.912, 10.117], [7.054, 9.508, 6.378], [6.501, 7.475, 10.902], [8.146, 2.808, 9.318], [5.275, 6.671, 11.662], [3.577, 5.791, 7.311], [7.862, 2.304, 14.058], [9.646, 9.429, 8.244], [1.666, 3.479, 5.384], [8.887, 8.12, 10.205], [0.365, 2.667, 7.482], [10.482, 4.339, 12.451], [1.148, 6.109, 10.955], [6.63, 6.561, 7.114], [2.725, 1.775, 7.005], [2.504, 6.864, 6.712], [7.392, 6.573, 8.558], [2.324, 2.647, 14.571], [8.65, 2.85, 15.378], [6.44, 3.719, 11.759], [6.426, 0.661, 8.686], [5.629, 0.332, 10.049], [10.205, 5.806, 11.774], [10.016, 9.482, 6.675], [9.395, 3.806, 5.611], [9.447, 2.813, 10.28], [8.833, 5.741, 10.798], [4.735, 0.236, 12.597], [0.58, 0.2, 6.492], [7.65, 3.353, 12.813], [1.262, 1.297, 7.495], [8.175, 3.65, 7.924], [7.003, 2.709, 5.685], [6.873, 3.219, 10.28], [3.886, 6.719, 10.779], [0.353, 3.848, 6.335], [1.536, 0.612, 8.924], [5.041, 6.431, 7.402], [9.092, 1.329, 13.424], [3.737, 4.37, 6.565], [1.788, 9.334, 15.58], [5.783, 1.675, 5.994], [3.136, 2.977, 6.0], [9.818, 6.811, 13.022], [4.432, 2.27, 5.267], [3.661, 1.848, 10.711], [7.929, 3.869, 6.338], [2.665, 5.727, 10.356], [1.623, 0.014, 10.414], [6.676, 9.743, 7.951], [6.801, 7.912, 6.209], [5.627, 1.62, 7.628], [6.175, 0.134, 5.552], [4.878, 7.004, 13.162], [0.434, 5.36, 6.952], [0.163, 8.031, 6.259], [10.225, 8.518, 9.429], [0.63, 9.253, 10.52], [6.048, 5.238, 11.622], [1.264, 0.143, 16.442], [0.928, 6.899, 7.165], [2.892, 5.455, 8.742], [7.207, 5.324, 6.227], [4.36, 0.399, 11.049], [3.582, 3.025, 11.784], [3.008, 4.321, 11.077], [10.044, 6.298, 16.083], [9.889, 0.482, 15.253], [1.681, 0.202, 20.72], [10.426, 8.307, 22.73], [5.17, 7.987, 17.304], [4.951, 0.3, 14.595], [3.429, 1.618, 21.204], [2.007, 7.936, 16.388], [10.336, 1.332, 19.157], [6.93, 0.248, 22.675], [0.419, 9.185, 14.672], [10.427, 6.867, 21.207], [6.567, 1.485, 14.438], [5.339, 0.226, 16.736], [8.77, 6.444, 17.86], [5.177, 7.981, 20.916], [6.096, 3.226, 16.739], [1.611, 7.749, 18.371], [3.171, 9.545, 14.8], [5.178, 9.454, 22.305], [8.689, 5.453, 20.721], [3.428, 0.249, 22.676], [8.675, 7.979, 20.919], [1.622, 0.612, 18.5], [4.669, 5.58, 16.351], [7.604, 7.067, 15.926], [6.924, 8.307, 22.733], [5.178, 2.733, 20.913], [6.929, 5.498, 22.676], [5.178, 4.204, 22.304], [2.136, 4.212, 18.985], [10.355, 6.867, 19.075], [10.431, 5.498, 22.68], [3.428, 5.499, 22.678], [3.429, 8.309, 22.731], [8.689, 0.201, 20.721], [1.68, 5.451, 20.721], [10.43, 0.247, 22.678], [6.928, 8.936, 16.596], [1.491, 5.48, 17.731], [8.678, 2.73, 20.918], [2.446, 4.098, 15.315], [0.399, 9.409, 18.666], [3.335, 6.818, 19.122], [1.677, 7.98, 20.92], [8.774, 8.503, 17.585], [5.065, 6.208, 18.281], [3.426, 6.869, 21.206], [6.926, 6.868, 21.207], [1.678, 9.454, 22.306], [4.03, 4.222, 18.447], [8.959, 4.322, 17.694], [1.526, 2.795, 17.767], [5.183, 0.206, 20.72], [10.43, 3.057, 22.728], [8.678, 9.453, 22.306], [6.926, 3.058, 22.729], [1.681, 2.73, 20.916], [1.68, 4.203, 22.305], [8.905, 10.231, 18.734], [3.43, 3.058, 22.73], [6.848, 9.639, 18.594], [4.228, 3.644, 16.533], [6.927, 1.62, 21.205], [6.963, 6.47, 18.872], [8.891, 0.841, 16.981], [8.681, 4.203, 22.305], [4.842, 10.262, 18.574], [7.253, 1.678, 19.034], [7.828, 2.666, 17.438], [10.429, 1.617, 21.204], [5.179, 5.454, 20.719], [3.502, 1.369, 19.058], [4.325, 7.5, 15.121], [2.985, 9.425, 18.482], [5.083, 3.093, 12.404], [5.822, 9.034, 14.848], [1.038, 1.1, 11.466], [0.787, 2.154, 14.781], [9.293, 7.606, 14.798], [0.313, 4.199, 16.267], [8.475, 9.517, 15.099], [10.232, 2.441, 12.014], [3.628, 1.927, 15.279]]}, "structure_after_r2SCAN": {"cell_angstrom": [10.5, 10.5, 28.0], "elements": "O O O O O Si Si O Si Si Si Si O O O O O O Si O O O Si O Si Si O Si Si O O O O O O Si O O O O Si O O O O Si Si Si O O O Si Si Si O O O O O O O Si O O O Si O O Si Si O O Hf O O O Hf Hf O O O O Hf O O Hf O O Hf O Hf O O O Hf O O O O O Hf Hf O O O O O O O Hf O O O O O O O Hf Hf Hf Hf O O O O O Hf O O Hf Hf O O Hf Hf O O Hf Hf O Hf Hf O O Dy O O O O O Zr Dy O Zr O", "tags": "00011101110100101100001110110011101000110001010010101100001001111000111112211211212111211122221112222112222221121112112221112222221211211211122111111111111", "positions_angstrom": [[0.65, 7.372, 8.72], [7.923, 1.244, 8.949], [8.606, 9.774, 5.936], [2.662, 2.676, 12.865], [3.166, 9.943, 10.65], [7.86, 6.932, 10.097], [7.054, 9.508, 6.378], [6.56, 7.549, 10.886], [8.196, 2.797, 9.295], [5.32, 6.72, 11.574], [3.577, 5.791, 7.311], [8.046, 2.439, 13.936], [9.646, 9.429, 8.244], [1.666, 3.479, 5.384], [8.913, 8.139, 10.201], [0.365, 2.667, 7.482], [10.582, 4.389, 12.388], [1.216, 6.138, 10.897], [6.63, 6.561, 7.114], [2.725, 1.775, 7.005], [2.504, 6.864, 6.712], [7.392, 6.573, 8.558], [2.538, 2.703, 14.458], [8.877, 2.998, 15.212], [6.52, 3.79, 11.702], [6.426, 0.661, 8.686], [5.668, 0.293, 10.037], [10.276, 5.83, 11.68], [10.016, 9.482, 6.675], [9.395, 3.806, 5.611], [9.555, 2.838, 10.172], [8.887, 5.753, 10.736], [4.807, 0.348, 12.523], [0.58, 0.2, 6.492], [7.75, 3.528, 12.757], [1.262, 1.297, 7.495], [8.175, 3.65, 7.924], [7.003, 2.709, 5.685], [6.948, 3.201, 10.267], [3.931, 6.797, 10.7], [0.353, 3.848, 6.335], [1.536, 0.612, 8.924], [5.041, 6.431, 7.402], [9.253, 1.456, 13.279], [3.737, 4.37, 6.565], [2.004, 9.423, 15.381], [5.783, 1.675, 5.994], [3.136, 2.977, 6.0], [9.937, 6.885, 12.877], [4.432, 2.27, 5.267], [3.763, 1.911, 10.594], [7.929, 3.869, 6.338], [2.726, 5.77, 10.334], [1.664, -0.011, 10.397], [6.676, 9.743, 7.951], [6.801, 7.912, 6.209], [5.627, 1.62, 7.628], [6.175, 0.134, 5.552], [4.932, 6.99, 13.084], [0.434, 5.36, 6.952], [0.163, 8.031, 6.259], [10.244, 8.528, 9.422], [0.674, 9.233, 10.512], [6.074, 5.281, 11.436], [1.479, 0.211, 16.257], [0.928, 6.899, 7.165], [2.892, 5.455, 8.742], [7.207, 5.324, 6.227], [4.394, 0.447, 10.992], [3.703, 3.064, 11.695], [3.105, 4.384, 11.067], [10.309, 6.361, 15.881], [10.102, 0.561, 15.06], [2.03, 0.311, 20.484], [10.774, 8.416, 22.494], [5.466, 8.098, 17.188], [5.177, 0.373, 14.473], [3.777, 1.727, 20.968], [2.239, 8.015, 16.166], [10.674, 1.438, 18.918], [7.279, 0.358, 22.439], [0.649, 9.285, 14.46], [10.775, 6.976, 20.971], [6.792, 1.56, 14.305], [5.657, 0.301, 16.57], [9.093, 6.533, 17.665], [5.526, 8.091, 20.681], [6.359, 3.344, 16.559], [1.932, 7.841, 18.159], [3.405, 9.656, 14.657], [5.527, 9.564, 22.069], [9.038, 5.562, 20.485], [3.777, 0.358, 22.441], [9.024, 8.088, 20.683], [1.961, 0.711, 18.276], [4.944, 5.69, 16.182], [7.861, 7.15, 15.778], [7.273, 8.416, 22.497], [5.526, 2.842, 20.677], [7.278, 5.607, 22.44], [5.527, 4.313, 22.068], [2.427, 4.339, 18.756], [10.688, 6.952, 18.855], [10.78, 5.607, 22.444], [3.777, 5.609, 22.442], [3.778, 8.418, 22.495], [9.038, 0.31, 20.485], [2.029, 5.561, 20.485], [10.779, 0.356, 22.442], [7.22, 9.033, 16.398], [1.801, 5.578, 17.479], [9.027, 2.839, 20.682], [2.701, 4.186, 15.114], [0.725, 9.497, 18.484], [3.652, 6.894, 18.897], [2.026, 8.089, 20.684], [9.135, 8.594, 17.324], [5.398, 6.291, 18.096], [3.775, 6.978, 20.97], [7.274, 6.978, 20.971], [2.027, 9.563, 22.07], [4.327, 4.314, 18.258], [9.251, 4.414, 17.516], [1.881, 2.89, 17.552], [5.532, 0.315, 20.484], [10.779, 3.166, 22.492], [9.027, 9.562, 22.07], [7.275, 3.168, 22.494], [2.03, 2.839, 20.68], [2.029, 4.312, 22.069], [9.263, 10.3, 18.512], [3.779, 3.167, 22.494], [7.21, 9.733, 18.386], [4.488, 3.756, 16.35], [7.276, 1.729, 20.969], [7.298, 6.586, 18.679], [9.148, 0.946, 16.788], [9.03, 4.313, 22.069], [5.174, 10.3, 18.385], [7.527, 1.815, 18.845], [8.098, 2.779, 17.251], [10.778, 1.726, 20.968], [5.528, 5.563, 20.483], [3.852, 1.434, 18.826], [4.513, 7.604, 15.029], [3.286, 9.504, 18.235], [5.182, 3.148, 12.359], [6.04, 9.093, 14.685], [1.146, 1.076, 11.469], [0.989, 2.257, 14.704], [9.531, 7.698, 14.641], [0.566, 4.284, 16.065], [8.694, 9.614, 14.898], [10.39, 2.501, 11.885], [3.85, 1.994, 15.155]]}, "notes_on_the_results": {"known_limit": "Where our DFT code holds a lanthanide's 4f shell in the core, it uses pslibrary's PAW files with an added f projector. That projector was set by agreement with VASP, so a repeat in VASP isn't wholly independent. "}, "run_times": ["melt and quench of 2 cells with the learned potential PET-MAD, 64 runs (155 atoms): 1,913 to 5,503 s each on 4 vCPUs (AMD EPYC, Intel Xeon).", "r²SCAN relaxation in our DFT code, 128 runs (155 atoms): 96 to 713 s each on 16 vCPUs (AMD EPYC, Intel Xeon).", "HSE06 single point in our DFT code, 4 runs (155 atoms): 552 to 812 s each on 16 vCPUs (AMD EPYC)."]}